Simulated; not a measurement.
{"title": "A matched pair for the selective deposition of Al: AlH₃(NMe₃), with SiMe₃(NMe₂) as the inhibitor, on Cu(111) and on SiOCH", "precursor": "AlH₃(NMe₃) [trihydrido(trimethylamine)aluminium]", "inhibitor": "SiMe₃(NMe₂) [(dimethylamino)trimethylsilane]", "co-reactant": "H₂ [hydrogen]", "series": ["Selective deposition: each precursor, after SiMe₃(NMe₂) [(dimethylamino)trimethylsilane], on two surfaces. The first is bare Cu(111), and the second is methylated amorphous SiO₂ (a model of SiOCH), with 2.8 Si–CH₃ and 1.4 OH per nm²"], "method": "Plane-wave PAW DFT, on periodic slabs. Learned potentials quenched any glass and proposed the poses and paths, and r²SCAN+rVV10 refined the lowest, so it gives the structures, bond lengths and charges. The other functionals' energies are single points on those structures, with hybrids only where the slab has a gap. A lower pose or path may exist, and only a few sorts of first reaction were searched. On a layer those were up to three sorts at what is left of the surface, and one attack on the inhibitor.", "known_errors": "Such calculations failed our test of whether they predict a measured selectivity. A kinetic rule, which we fixed beforehand, turned their energies into a call of growth on one surface, on the other, or with no selectivity. It was right for 22 of 50 published cases (44%), where always saying “no selectivity” is right for 25. Of the 25 selective cases it got 6 and had 3 backwards, and it called 9 of the other 25 selective. Where all the functionals agreed it was right for 19 of 38. On 24 further cases it got 11, as does that same guess. This tests the slabs, the energies and that rule together, and says nothing of any one energy's accuracy. The simpler comparisons of rates that are given here weren't tested themselves, and neither they nor the methods' agreement should be read as a forecast of whether or where a film grows. Each surface is one small, ideal patch, which is taken to stay as it is. A rate is that of the most reactive site that was found, however scarce, so a face with few such sites can seem as reactive as one with many. Steps, grain boundaries, dirt, later reactions, the precursor's decomposition in the gas and the growth of nuclei are left out, so a ratio of first steps' rates isn't a film's selectivity. This method's transition states missed our check against measurements: r²SCAN+rVV10 put 18 of 19, mostly of small molecules on silicon and metals, lower against the gas than experiments do, and was off by 0.38 eV on average (76% of their mean size, or 3.7 decades in a rate at 250 °C), and rev-vdW-DF2 by 0.30 eV (59%). A second check judged r²SCAN+rVV10's mean errors by pass marks that we fixed beforehand. Its measurements are mostly of small molecules, and its desorptions mostly of weakly bound ones, near 200 K. The 55 free-energy barriers to desorption from metals were 22% off, mostly too high, which passes, but is no better than guessing one value for all (rev-vdW-DF2 was 30% off, mostly too low, and misses). Without Au and Ag r²SCAN+rVV10's error is 32%, which would miss. The 31 on bare oxides and graphite were 18% off, which passes (rev-vdW-DF2 was 29% off, and misses). The 20 prefactors of desorption were 1.5 decades off, mostly too high, which only just passes, but is no better than guessing one value for all. The 16 free-energy barriers to a first reaction on metals were 26% off, mostly too low, which misses (rev-vdW-DF2 was 26% off, mostly too low, and misses). The 14 free-energy barriers to a layer's decomposition on metals were 51% off, mostly too high, which misses, and is no better than guessing one value for all (rev-vdW-DF2 was 50% off, and misses). The worst was four times too high, in a perfect layer that left its fragments no free site, and 3 more layers gave no value. The 10 chances that a precursor reacts at a collision were 4.2 decades off, too high in 8, which misses, and is no better than guessing one value for all (rev-vdW-DF2 was 4.0 decades off, too high in 8, and misses). About half of those references are our estimates from the dose that saturates a face, whereas the calculation is for its best site. The 12 chances that H₂ or CH₄ reacts at a collision with a metal were 1.6 decades off, too high in 12, which passes (rev-vdW-DF2 was 1.0 decades off, too high in 10, and passes). The 43 full layers' densities were 27% off, which misses. On metals the outcome was right for 42 of 43 molecules that react on heating, and 18 of 27 that leave whole, which misses. Another 5 of its slowest cases hadn't ended. No rate was checked for a precursor of Mo, Ru or Hf, on a native oxide, or for any precursor on a layer. The SiOCH slab may not be in its lowest form. ", "definitions": "Energies are electronic ones, in eV, with no zero-point term. A binding energy, a top and a reaction energy count from the surface and the molecule apart, and are negative where they lie lower. A reaction's top is its highest saddle, or what stands in for one, and its products may lie higher still. Its barrier is that top above the whole molecule's bound state, as it's given. No barrier was searched between that state and the gas or a path's start, so the desorption barrier is taken as the binding's size. A reaction's values are those of the site where its path was followed, and its product may lie lower at another. A table of the fastest reaction's rates takes each method's own fastest at each temperature. But on a layer each reaction's way in from the gas was followed too, and gives the top where it's the harder step. A layer's loss counts from the intact layer, with any co-reactant apart. It's that of one of the better-held molecules, so a weaker one may go sooner, and the last ones later. A method that has no value for it is given r²SCAN+rVV10's in the fates. Those and the uptakes are a freshly dosed layer's, before any co-reactant. A star marks what is bound to the surface, and ·H a molecule or ligand that has taken up a hydrogen.", "rates": {"about": "Rates are by transition-state theory, from each named method's energies on r²SCAN+rVV10's structures, with a value for each temperature. The spread is the range of the methods' logarithms. rev-vdW-DF2 and optB88-vdW are close kin, so their agreement shows little. Gases are ideal, with their translation, rigid rotation, symmetry number and spin. Calculated vibrations are r²SCAN+rVV10's harmonic ones, of the whole molecule and of the surface's light atoms that it engages. A small imaginary one counts as real, and any under 50 cm⁻¹ is raised to that. Estimated vibrations come from a rule of ours, which turns a gas's rigid motions into soft vibrations and is fitted to calculated ones, so their prefactors are only typical ones. On 919 calculated states, most of them outside that fit, it misses the free energy's thermal part by 12% on average (about 13-fold in a rate at 280 °C), and by far more with bulky ligands, so it's shifted to match a like calculated state where there is one. For a bulky precursor that is bonded or reacting on an insulator's layer, that shift instead comes from fits of ours to how tightly its structure is held, made on about 4,000 calculated states. With each face left out in turn, they miss those states' thermal part by 5% on average (about threefold in a rate at 250 °C). They're less sure in the most crowded states, and at a top that is no saddle. Every site is taken to cover 0.2 nm², to match the calculated one, to ignore its neighbours and to trap each molecule that strikes it while it's empty. Desorption follows from that by detailed balance. “At once” marks a constant over kT/h, about 10¹³ s⁻¹, where this theory fails and no spread is given. A reaction's rate is how fast an unreacted site is converted for good, if that were its only reaction. A product can fall back until its by-product leaves, or until a further step uses it up, which is assumed to take a second. Only the time that a site spends unreacted is counted, so a rate can exceed that step's. A reaction with no barrier, whose product lies below the bound molecule, is taken straight from the gas, with no wait as that molecule, so its rate is an upper limit. A layer's group that leaves as a molecule counts as lost only once it's in the gas. An H atom that splits off an arriving molecule on a metal is assumed not to return. The rate includes the wait for a molecule, so it can't exceed the collisions, and methods that all reach that limit may still differ on the barrier. Tunnelling, other conformers and a weakly bound molecule's free gliding are left out, so the spread isn't the whole error. These are single steps on an ideal face, and not rates of growth.", "celsius": [150, 250, 350], "pressures_Pa": {"precursor": 10, "inhibitor": 100, "co-reactant": 100}}, "surfaces": {"Cu(111)": {"is": "bare Cu(111)", "work_function_eV": {"r²SCAN+rVV10": 4.93}}, "SiOCH": {"is": "methylated amorphous SiO₂ (a model of SiOCH), with 2.8 Si–CH₃ and 1.4 OH per nm²", "note": "This is one patch of 1.5 nm² of one glass, whose sites differ from each other and from other patches'. It has strained small rings, and hollows about 5 Å deep. Its methyls are all on top, where a real low-k film also has them inside, and often pores.", "slab's_band_edges_from_the_vacuum_eV": {"r²SCAN+rVV10": {"highest_filled": -7.73, "lowest_empty": -1.43}, "HSE06-D3(BJ)": {"highest_filled": -8.57, "lowest_empty": -1.24}}}}, "precursor_on_the_clean_surfaces": {"Cu(111)": {"cell": "0.88 nm², 64 atoms before the gas, 4×4 k-points and 510 eV", "whole_molecule": {"held_by": "3 bonds between its Al and the face's Cu and 2 bonds between its H and the face's Cu", "shortest_distances_Å": {"its Al to the face's Cu": 2.46, "its H to the face's Cu": 1.6}, "its_most_stretched_bond": "Al–H, by 11%", "bader_charge_of_the_bound_molecule_e": 0.36, "binding_energy_eV": {"r²SCAN+rVV10": -1.93, "rev-vdW-DF2": -1.48, "optB88-vdW": -1.42, "spread": "0.51 eV (26%)"}, "vibrations": "calculated", "desorption": {"log10_prefactor_per_second_at_250_C": 17.0, "log10_rate_constant_per_second": {"r²SCAN+rVV10": [-5.1, -0.8, 2.0], "rev-vdW-DF2": [0.4, 3.6, 5.7], "optB88-vdW": [1.0, 4.1, 6.2], "spread": [6.1, 4.9, 4.2]}}}, "fastest_reaction_by_r²SCAN+rVV10_at_250_C": {"equation": "AlH₃(NMe₃) → AlH₂(NMe₃)* + H*", "doubts": ["Some of these results are doubtful; see the notes after them."], "sort": "scission of its Al–H bond", "bader_charge_of_the_gas's_atoms_at_its_end_e": 0.43, "reaction_energy_eV": {"r²SCAN+rVV10": -2.16, "rev-vdW-DF2": -1.67, "optB88-vdW": -1.59, "spread": "0.57 eV (26%)"}, "vibrations": "calculated", "notes_on_the_results": {"doubts": ["No barrier was found on the path to its product, so its rate is an upper limit.", "Its reaction energy is that of a lower form of the product, to which no way was calculated."]}}, "log10_rate_of_the_fastest_reaction_per_site_per_second": {"r²SCAN+rVV10": [4.4, 4.4, 4.3], "rev-vdW-DF2": [4.4, 4.4, 4.3], "optB88-vdW": [4.4, 4.4, 4.3], "spread": [0.0, 0.0, 0.0]}, "other_reactions": [{"equation": "AlH₃(NMe₃) → AlH₃* + NMe₃*", "doubts": ["Some of these results are doubtful; see the notes after them."], "r²SCAN+rVV10": {"top_eV": -1.17, "reaction_energy_eV": -1.72}, "notes_on_the_results": {"doubts": ["At 250 °C its product mostly falls back.", "Its saddle is very loose, or another motion's.", "Its reaction energy is that of a lower form of the product, to which no way was calculated."]}}]}, "SiOCH": {"cell": "1.45 nm², 109 atoms before the gas, 1×1 k-points and 540 eV", "whole_molecule": {"held_by": "1 dihydrogen bond between its H and the face's H", "shortest_distances_Å": {"its H to the face's H": 1.54}, "bader_charge_of_the_bound_molecule_e": 0.06, "binding_energy_eV": {"r²SCAN+rVV10": -0.78, "rev-vdW-DF2": -0.75, "optB88-vdW": -0.95, "HSE06-D3(BJ)": -0.87, "ωB97M-V": -0.8, "spread": "0.20 eV (26%)"}, "vibrations": "calculated", "desorption": {"log10_prefactor_per_second_at_250_C": 16.5, "log10_rate_constant_per_second": {"r²SCAN+rVV10": [8.6, 10.1, 11.1], "rev-vdW-DF2": [8.9, 10.4, 11.3], "optB88-vdW": [6.5, 8.5, 9.7], "HSE06-D3(BJ)": [7.6, 9.3, 10.4], "ωB97M-V": [8.3, 9.9, 10.9], "spread": [2.4, 1.9, 1.6]}}}, "fastest_reaction_by_r²SCAN+rVV10_at_250_C": {"equation": "O–H* + AlH₃(NMe₃) → O–AlH₂(NMe₃)* + H₂", "sort": "exchange of its H with the face's O–H", "lengths_at_its_top_Å": {"O–H, parting": 1.17, "Al–H, parting": 1.77, "H–H, forming": 1.09, "Al–O, forming": 2.02}, "barrier_eV": {"r²SCAN+rVV10": 0.48, "rev-vdW-DF2": 0.53, "optB88-vdW": 0.56, "HSE06-D3(BJ)": 0.56, "ωB97M-V": 0.61, "spread": "0.13 eV (27%)"}, "top_eV": {"r²SCAN+rVV10": -0.3, "rev-vdW-DF2": -0.23, "optB88-vdW": -0.39, "HSE06-D3(BJ)": -0.31, "ωB97M-V": -0.19, "spread": "0.20 eV (67%)"}, "reaction_energy_with_the_by_product_in_the_gas_eV": {"r²SCAN+rVV10": -1.98, "rev-vdW-DF2": -1.9, "optB88-vdW": -2.11, "HSE06-D3(BJ)": -1.93, "ωB97M-V": -1.97, "spread": "0.21 eV (11%)"}, "desorption_barrier_of_the_by_product_eV": {"r²SCAN+rVV10": 0.04, "rev-vdW-DF2": 0.05, "optB88-vdW": 0.07, "HSE06-D3(BJ)": 0.06, "ωB97M-V": 0.05, "spread": "0.03 eV"}, "vibrations": "calculated", "log10_prefactor_per_second_at_250_C": 11.7}, "log10_rate_of_the_fastest_reaction_per_site_per_second": {"r²SCAN+rVV10": [3.0, 2.3, 1.9], "rev-vdW-DF2": [2.1, 1.6, 1.2], "optB88-vdW": [3.9, 3.1, 2.6], "HSE06-D3(BJ)": [3.1, 2.3, 1.9], "ωB97M-V": [1.7, 1.2, 1.0], "spread": [2.2, 1.9, 1.6]}, "other_reactions": [{"equation": "AlH₃(NMe₃) → AlH₃* + NMe₃", "doubts": ["Some of these results are doubtful; see the notes after them."], "r²SCAN+rVV10": {"top_eV": 0.08, "reaction_energy_with_the_by_product_in_the_gas_eV": 0.44}, "notes_on_the_results": {"doubts": ["Its saddle is very loose, or another motion's."]}}]}}, "inhibitor_on_the_clean_surfaces": {"Cu(111)": {"cell": "0.88 nm², 64 atoms before the gas, 4×4 k-points and 510 eV", "whole_molecule": {"held_by": "no bond or hydrogen bond, going by distances", "shortest_distances_Å": {"its N to the face's Cu": 2.36}, "its_most_stretched_bond": "Si–N, by 4%", "bader_charge_of_the_bound_molecule_e": 0.0, "binding_energy_eV": {"r²SCAN+rVV10": -0.93, "rev-vdW-DF2": -0.66, "optB88-vdW": -0.81, "spread": "0.27 eV (29%)"}, "vibrations": "calculated", "desorption": {"log10_prefactor_per_second_at_250_C": 18.0, "log10_rate_constant_per_second": {"r²SCAN+rVV10": [7.8, 9.7, 11.0], "rev-vdW-DF2": [11.0, 12.4, "at once"], "optB88-vdW": [9.2, 10.9, 12.0], "spread": [3.2, 2.7, null]}}}, "fastest_reaction_by_r²SCAN+rVV10_at_250_C": {"equation": "SiMe₃(NMe₂) → C₅H₁₄NSi* + H*, by C–H scission", "doubts": ["Some of these results are doubtful; see the notes after them."], "sort": "scission of one of its C–H bonds", "lengths_at_its_top_Å": {"C–H, parting": 2.1}, "bader_charge_of_the_gas's_atoms_at_its_end_e": -0.26, "barrier_eV": {"r²SCAN+rVV10": 0.96, "rev-vdW-DF2": 0.87, "optB88-vdW": 0.94, "spread": "0.09 eV (9%)"}, "top_eV": {"r²SCAN+rVV10": 0.03, "rev-vdW-DF2": 0.21, "optB88-vdW": 0.13, "spread": "0.18 eV"}, "reaction_energy_eV": {"r²SCAN+rVV10": -0.37, "rev-vdW-DF2": -0.09, "optB88-vdW": -0.17, "spread": "0.28 eV (76%)"}, "vibrations": "calculated", "log10_prefactor_per_second_at_250_C": 13.2, "notes_on_the_results": {"doubts": ["By r²SCAN+rVV10 at 250 °C its H could return within a second, so its rate holds only if that H is carried off."]}}, "log10_rate_of_the_fastest_reaction_per_site_per_second": {"r²SCAN+rVV10": [0.8, 0.7, 0.7], "rev-vdW-DF2": [-1.3, -1.0, -0.8], "optB88-vdW": [-0.3, -0.2, -0.1], "spread": [2.1, 1.7, 1.5]}, "other_reactions": [{"equation": "SiMe₃(NMe₂) → SiMe₃* + NMe₂*", "r²SCAN+rVV10": {"top_eV": 0.87, "reaction_energy_eV": -0.45}}]}, "SiOCH": {"cell": "1.45 nm², 109 atoms before the gas, 1×1 k-points and 540 eV", "whole_molecule": {"held_by": "1 hydrogen bond between its N and the face's H", "shortest_distances_Å": {"its N to the face's H": 1.68}, "bader_charge_of_the_bound_molecule_e": 0.08, "binding_energy_eV": {"r²SCAN+rVV10": -0.84, "rev-vdW-DF2": -0.79, "optB88-vdW": -0.98, "HSE06-D3(BJ)": -0.88, "ωB97M-V": -0.82, "spread": "0.19 eV (23%)"}, "vibrations": "calculated", "desorption": {"log10_prefactor_per_second_at_250_C": 18.2, "log10_rate_constant_per_second": {"r²SCAN+rVV10": [9.3, 11.0, 12.2], "rev-vdW-DF2": [9.9, 11.5, 12.6], "optB88-vdW": [7.6, 9.7, 11.0], "HSE06-D3(BJ)": [8.8, 10.6, 11.8], "ωB97M-V": [9.5, 11.2, 12.3], "spread": [2.3, 1.8, 1.6]}}}, "fastest_reaction_by_r²SCAN+rVV10_at_250_C": {"equation": "O–H* + SiMe₃(NMe₂) → O–SiMe₃* + HNMe₂", "sort": "exchange of its NMe₂ with the face's O–H", "lengths_at_its_top_Å": {"O–H, parting": 1.65, "H–N, forming": 1.05, "Si–O, forming": 2.31}, "barrier_eV": {"r²SCAN+rVV10": 0.56, "rev-vdW-DF2": 0.52, "optB88-vdW": 0.49, "HSE06-D3(BJ)": 0.58, "ωB97M-V": 0.5, "spread": "0.09 eV (16%)"}, "top_eV": {"r²SCAN+rVV10": -0.28, "rev-vdW-DF2": -0.27, "optB88-vdW": -0.49, "HSE06-D3(BJ)": -0.3, "ωB97M-V": -0.32, "spread": "0.22 eV (79%)"}, "reaction_energy_with_the_by_product_in_the_gas_eV": {"r²SCAN+rVV10": -1.0, "rev-vdW-DF2": -0.93, "optB88-vdW": -1.06, "HSE06-D3(BJ)": -1.07, "ωB97M-V": -1.02, "spread": "0.14 eV (14%)"}, "desorption_barrier_of_the_by_product_eV": {"r²SCAN+rVV10": 0.41, "rev-vdW-DF2": 0.4, "optB88-vdW": 0.57, "HSE06-D3(BJ)": 0.46, "ωB97M-V": 0.45, "spread": "0.17 eV (41%)"}, "vibrations": "calculated", "log10_prefactor_per_second_at_250_C": 11.9}, "log10_rate_of_the_fastest_reaction_per_site_per_second": {"r²SCAN+rVV10": [0.6, 0.3, 0.0], "rev-vdW-DF2": [0.5, 0.2, 0.0], "optB88-vdW": [3.0, 2.2, 1.7], "HSE06-D3(BJ)": [0.8, 0.4, 0.2], "ωB97M-V": [1.1, 0.6, 0.4], "spread": [2.5, 2.0, 1.7]}}}, "inhibitor_layers": {"Cu(111)": {"form": "a layer of SiC₅H₁₄N from SiMe₃(NMe₂), held by C–Cu bonds (SiMe₃(NMe₂) → SiC₅H₁₄N* + ½ H₂)", "height_Å": 6.2, "bonds_to_the_face": {"C–Cu": {"for_each_molecule": 1.5, "mean_Å": 2.17}, "N–Cu": {"for_each_molecule": 0.2, "mean_Å": 2.19}}, "share_of_the_face_hidden_from_above": 0.98, "widest_opening_from_above_Å": 0.5, "widest_opening_with_one_missing_Å": 5.2, "energy_of_adding_the_first_eV": {"r²SCAN+rVV10": -0.1, "rev-vdW-DF2": 0.21, "optB88-vdW": 0.15, "spread": "0.31 eV (310%)"}, "notes_on_the_results": {"doubts": ["By r²SCAN+rVV10 this form wouldn't be taken up in 100 s at 100 Pa and then stay for a second, between 100 and 300 °C, so the layer may not form.", "At 200 °C, with the inhibitor at 100 Pa and what it gives off at 0.1 Pa, this layer's free energy is about 2.2 eV a cell above that of the clean face, by r²SCAN+rVV10 and a lone molecule's thermal terms. So it would fill only with more of the inhibitor, or less of that gas."]}}, "SiOCH": {"form": "a layer of SiC₃H₉ from SiMe₃(NMe₂), held by Si–O bonds, in place of some of the face's H (SiMe₃(NMe₂) + H* → SiC₃H₉* + C₂H₇N)", "doubts": ["Some of these results are doubtful; see the notes after them."], "molecules_in_the_cell": 1, "molecules_per_nm2": 0.7, "height_Å": 3.1, "bonds_to_the_face": {"Si–O": {"for_each_molecule": 1.0, "mean_Å": 1.65}}, "share_of_the_face_hidden_from_above": 0.2, "widest_opening_from_above_Å": 10.4, "face's_protons_left_in_the_cell": {"O–H": 1}, "energy_of_adding_the_first_eV": {"r²SCAN+rVV10": -1.0, "rev-vdW-DF2": -0.94, "optB88-vdW": -1.09, "HSE06-D3(BJ)": -1.1, "ωB97M-V": -1.03, "spread": "0.16 eV (16%)"}, "loss_by_H₂": {"equation": "C₃H₉Si* + H₂ → C₃H₁₀Si + H*", "top_eV": {"r²SCAN+rVV10": 2.55, "rev-vdW-DF2": 2.48, "optB88-vdW": 2.53, "HSE06-D3(BJ)": 2.57, "ωB97M-V": 2.67, "spread": "0.19 eV (7%)"}, "reaction_energy_with_the_by_product_in_the_gas_eV": {"r²SCAN+rVV10": 1.37, "rev-vdW-DF2": 1.31, "optB88-vdW": 1.5, "HSE06-D3(BJ)": 1.38, "ωB97M-V": 1.38, "spread": "0.19 eV (14%)"}, "vibrations": "calculated", "log10_rate_per_molecule_per_second": {"r²SCAN+rVV10": [-27.3, -21.4, -17.4], "rev-vdW-DF2": [-26.5, -20.7, -16.8], "optB88-vdW": [-27.1, -21.2, -17.2], "HSE06-D3(BJ)": [-27.5, -21.5, -17.5], "ωB97M-V": [-28.8, -22.6, -18.4], "spread": [2.3, 1.9, 1.6]}}, "notes_on_the_results": {"doubts": ["The layer that we call full hides 20% of the face, not counting the face's own groups, and has an opening 10.4 Å wide. One more molecule can be added, and only our criterion on its energy stops the layer there."]}}}, "precursor_on_a_full_layer": {"Cu(111)": "It wasn't calculated, since this layer isn't shown to stay at any of these temperatures, by any of the methods.", "SiOCH": {"cell": "1.45 nm², with 121 atoms in the slab and its layer, 1×1 k-points and a cutoff of 540 eV", "whole_molecule": {"held_by": "no bond or hydrogen bond, going by distances", "shortest_distances_Å": {"its H to the face's Si": 3.0}, "height_of_its_Al_above_the_undisturbed_layer's_highest_heavy_atom_Å": -0.1, "bader_charge_of_the_bound_molecule_e": 0.01, "binding_energy_eV": {"r²SCAN+rVV10": -0.53, "rev-vdW-DF2": -0.49, "optB88-vdW": -0.7, "HSE06-D3(BJ)": -0.59, "ωB97M-V": -0.59, "spread": "0.21 eV (40%)"}, "vibrations": "estimated", "desorption": {"log10_prefactor_per_second_at_250_C": 16.4, "log10_rate_constant_per_second": {"r²SCAN+rVV10": [11.4, 12.4, 13.0], "rev-vdW-DF2": [11.8, 12.7, "at once"], "optB88-vdW": [9.4, 10.7, 11.6], "HSE06-D3(BJ)": [10.6, 11.7, 12.5], "ωB97M-V": [10.7, 11.8, 12.5], "spread": [2.4, 2.0, null]}}}, "fastest_reaction_by_r²SCAN+rVV10_at_250_C": {"equation": "AlH₃(NMe₃) → AlH₃* + NMe₃", "sort": "loss of its NMe₃ to the gas", "desorption_barrier_of_the_by_product_eV": {"r²SCAN+rVV10": 0.36, "rev-vdW-DF2": 0.35, "optB88-vdW": 0.51, "HSE06-D3(BJ)": 0.42, "ωB97M-V": 0.39, "spread": "0.16 eV (44%)"}, "vibrations": "estimated", "notes_on_the_results": {"doubts": ["Its energy rises all the way to its products, with no transition state."]}}, "log10_rate_of_the_fastest_reaction_per_site_per_second": {"r²SCAN+rVV10": [-3.3, -2.2, -1.5], "rev-vdW-DF2": [-2.6, -1.7, -1.1], "optB88-vdW": [-1.8, -0.7, -0.1], "HSE06-D3(BJ)": [-2.4, -1.4, -0.7], "ωB97M-V": [-2.7, -1.6, -1.0], "spread": [1.5, 1.5, 1.4]}, "other_reactions": [{"equation": "O–H* + AlH₃(NMe₃) → O–AlH₂(NMe₃)* + H₂"}, {"equation": "O–[C₃H₉Si]* + AlH₃(NMe₃) → O–AlH₂(NMe₃)* + [C₃H₉Si]H, where the inhibitor's group is in square brackets", "doubts": ["Some of these results are doubtful; see the notes after them."], "notes_on_the_results": {"doubts": ["Its saddle wasn't followed down to the reactants and the products."]}}]}}, "precursor_on_a_layer_with_one_molecule_missing": {"Cu(111)": "It wasn't calculated, since this layer isn't shown to stay at any of these temperatures, by any of the methods.", "SiOCH": "The cell holds one molecule, so this is the clean surface."}, "comparison": {"about": "These are calculated steps on ideal slabs, and no forecast of whether or where a film grows, even where the methods agree. A rule that we built on such steps called 22 of 50 published cases of selective deposition rightly (44%), where always saying “no selectivity” gets 25. What follows comes from the same states as the rates above. The precursor's uptake is how often an empty site gains it for at least a second. Where the bound molecule stays that long, every collision is assumed to count, less any that a calculated saddle before that state turns back. Otherwise it's the collisions times the chance of its likeliest reaction that leaves its central atom there. It has a range where a product can fall back or carry that atom off, or where the whole molecule, if it ignored its neighbours, would fill most sites but leaves within a second, as the further step that uses that state up takes a second or no time. Where r²SCAN+rVV10 has a by-product leave within that second, its calculated exit is the further step, and gives no range. By our own criterion the inhibitor stays where a lone molecule takes the layer's form within 100 s at 100 Pa, and then can't return to the gas within a second. A form that loses an H to a metal, or an acidic one to a bare metallic nitride's N or a metal's adsorbed O (whose hop to the metal is assumed), stays instead unless it's over 0.2 eV uphill in free energy, with that H adsorbed or gone as H₂ at 0.1 Pa, and always where we lack the H's energy. The layer is then taken to be complete, unless heat removes one of its molecules, or takes one over the top of a scission on a metal (other than a β hydrogen's), within a second, which may only thin it, and the precursor then has no rate. Nor has it where a form that wouldn't last crosses such a top, or loses one of two fragments other than H, sooner than it returns to the gas. Otherwise, where no form stays the surface is taken to be clean, though a few molecules may still break there, and where only another form does, whose layer wasn't calculated, the precursor has no rate. A layer is full by our own cut-off on what a further molecule gains, and a missing molecule's site is as it was before the inhibitor came. Further bonds, cross-links and reactions of a molecule's leftover ligands are left out, and only a few sorts of loss were searched. A form that has given off a by-product is assumed not to return, though on a hydroxylated oxide it might, by taking a neighbouring OH's proton.", "the_inhibitor's_fate": {"Cu(111)": {"r²SCAN+rVV10": ["doesn't stay", "doesn't stay", "doesn't stay"], "rev-vdW-DF2": ["doesn't stay", "doesn't stay", "doesn't stay"], "optB88-vdW": ["doesn't stay", "doesn't stay", "doesn't stay"]}, "SiOCH": {"note": "These leave out its decomposition, which has no calculated rate.", "r²SCAN+rVV10": ["stays", "stays", "stays"], "rev-vdW-DF2": ["stays", "stays", "stays"], "optB88-vdW": ["stays", "stays", "stays"], "HSE06-D3(BJ)": ["stays", "stays", "stays"], "ωB97M-V": ["stays", "stays", "stays"]}}, "log10_of_the_precursor's_uptake_on_Cu(111)_over_that_on_SiOCH": {"without the inhibitor": {"r²SCAN+rVV10": [1.4, 2.1, 2.5], "rev-vdW-DF2": [2.3, 2.8, 3.1], "optB88-vdW": [0.5, 1.2, 1.8], "spread": [1.8, 1.6, 1.3]}}, "at_250_C": {"the inhibitor": "By r²SCAN+rVV10, on Cu(111) the inhibitor doesn't stay, and on SiOCH it stays. On SiOCH one more molecule would still lower the free energy, by about 0.4 eV, so a real layer may be denser, and may block better. On SiOCH the layer that we call full hides only 20% of the face, not counting any groups of the face's own. On SiOCH no rate is given for the layer's loss by heat.", "without the inhibitor": "By r²SCAN+rVV10, on Cu(111) the precursor binds by 1.9 eV and stays, and is assumed to be taken up at every collision, which is an upper limit, as any barrier on its way in is left out. On SiOCH the precursor is taken up by reacting (O–H* + AlH₃(NMe₃) → O–AlH₂(NMe₃)* + H₂), at about 10^2 s⁻¹. Its calculated uptake is at least tenfold faster on Cu(111) by all 3 methods. It's over 1 s⁻¹ on both by all 3 methods."}}}